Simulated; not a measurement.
{"formula": "Ni2Ge", "space_group": "Pnma", "property": "phonon-limited electrical resistivity", "method": {"name": "Harmonic phonons and their coupling to the electrons by linear response in r²SCAN, without spin–orbit coupling, and then the Boltzmann equation, whose result our own script scales to the converged plasma energy", "program": "dft", "known_error": "In our tests it gave 0.35 to 1.6 times the measured resistivities of 37 compounds, and typically 0.85 times."}, "notes": ["The mesh of phonons stands for a supercell 11 Å wide. The electrons' smearing of 0.4 eV, with which the phonons were calculated, can hide a weak charge-density wave. For the sums over the Fermi surface, the phonons and their coupling were interpolated onto a much denser mesh.", "The resistivity that is given without an axis is the inverse of the conductivity's mean over directions, the mean free path is a mean too, and the plasma energy a root mean square.", "In our tests on 20 superconductors, λ in r²SCAN was typically 1.5 times the value inferred from experiment."], "caution": "Some of these results are doubtful; see the notes after them.", "structure": {"cell": {"a": 5.096, "b": 3.788, "c": 7.183}, "sites": [["Ni", "4c", 0.0437, 0.25, 0.2072], ["Ni", "4c", 0.171, 0.25, 0.5604], ["Ge", "4c", 0.2124, 0.25, 0.8867]], "relaxed_in": "r²SCAN", "starting_structure": "a calculated one from the Materials Project"}, "values": {"resistivity_300K_microohm_cm": 22, "resistivity_by_axis_300K_microohm_cm": {"a": 22, "b": 21, "c": 25}, "resistivity_rise_300K_percent_per_K": 0.36, "resistivity_77K_microohm_cm": 3.8, "resistivity_of_8nm_wire_along_best_of_three_axes_300K_microohm_cm": 34, "current_weighted_mean_free_path_300K_nm": 6.4, "drude_lifetime_300K_fs": 13, "electronic_thermal_conductivity_by_wiedemann_franz_300K_W_per_m_K": 33, "plasma_energy_eV": 4.2, "plasma_energy_by_axis_eV": {"a": 4.2, "b": 4.3, "c": 4.0}, "root_mean_square_fermi_speed_1e6_m_per_s": 0.37, "states_of_both_spins_at_fermi_level_per_eV_per_atom": 0.57, "electron_phonon_coupling_lambda": 0.33, "transport_electron_phonon_coupling": 0.35, "phonon_energy_below_which_half_of_the_transport_coupling_lies_meV": 15, "phonon_energy_below_which_half_of_the_resistivity_at_77K_lies_meV": 12}, "ground_state": {"method": "r²SCAN", "program": "dft", "energy_above_hull_meV_per_atom": 3, "magnetic_order": "none"}, "notes_on_the_results": {"notes": ["The density of states is averaged over much less than 0.1 eV, and a mean over that range differs from it.", "In μΩ cm, the resistivity is 1207 times the transport coupling, λ_tr, over the square of the plasma energy in eV, times 0.96 for how fully 300 K excites the phonons, and times 0.96 for the rest: the current favours the states that scatter least, and the bands change within kT of the Fermi level. The rise with temperature and the value at 77 K are by Ziman's formula, which at 77 K lay 10 to 80% above the full Boltzmann equation in our tests.", "The wire is a square one along a, the best of three directions at right angles, whose walls scatter every electron diffusely. Wires in other directions may differ: in our two tests on cubic metals, they gave up to 7% more in NiAl, and about twice as much in ReO₃.", "The mean free path isn't scaled to the converged plasma energy, and its convergence with the mesh for the Fermi surface wasn't checked. With an eighth of the points on the mesh for the Fermi surface, the resistivity comes out 2% higher, and changes by up to 3% along single directions, and the wire's differs by 3%. The full mesh's density of states is within 3% of the converged one. The phonons' own mesh wasn't refined. At q = (0, 0, 0.5), q = (0, 0.5, 0), q = (0, 0.5, 0.5), q = (0.5, 0, 0.5), q = (0.5, 0.5, 0) and q = (0.5, 0.5, 0.5) in the reciprocal axes of the cell that is given, where a distortion would double the primitive cell, the phonons are merely interpolated, so an instability there could be missed.", "The Fermi level lies on a narrow peak, where the density of states is 27% above its mean over about 0.2 eV either way. The smeared phonons don't feel that peak, and scattering would wash it out, so λ may be too high."]}, "run_times": {"this_property": ["r²SCAN single point, 2 runs (12 atoms): 5 s (72 k-points) and 18 s (630 k-points) on 4 vCPUs (AMD EPYC).", "r²SCAN relaxation (12 atoms, 280 k-points, 4 steps): 16 s on 4 vCPUs (AMD EPYC 9R45).", "r²SCAN DFPT electron–phonon coupling with its ground state, Boltzmann resistivity and Eliashberg equations (12 atoms, 324 k-points, 12-point q-mesh, 6,144-point fine k- and q-mesh): 5.4 h on 60 vCPUs (Intel Xeon).", "Together these used 322 vCPU-hours."]}}